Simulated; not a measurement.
{"formula": "Ti5Mo4Zn", "space_group": "P4/mmm", "property": "plasma frequency and Fermi velocity", "method": {"name": "r²SCAN", "program": "The DFT code and BoltzTraP2 26.3.1", "known_error": "In our tests on 28 metals, its plasma frequencies missed the measured ones by 13% in the median and were mostly too high, most of all in the magnets Fe and FeSn, at 1.7 and 2.6 times the measured."}, "notes": ["BoltzTraP2 interpolated the bands from 2189 irreducible k-points. The sums over the Fermi surface are at 300 K, without spin–orbit coupling. The plasma frequency is Drude's, unscreened. All electrons are taken to have one mean free path λ, which isn't calculated. Correlations that make electrons heavier are left out."], "structure": {"cell": {"a": 3.189, "c": 15.452}, "sites": [["Ti", "1a", 0, 0, 0], ["Ti", "2g", 0, 0, 0.2025], ["Ti", "2g", 0, 0, 0.3952], ["Mo", "2h", 0.5, 0.5, 0.0992], ["Mo", "2h", 0.5, 0.5, 0.3035], ["Zn", "1d", 0.5, 0.5, 0.5]], "relaxed_in": "r²SCAN", "starting_structure": "a calculated one from the Alexandria database"}, "values": {"plasma_frequency_eV": 5.29, "rms_fermi_velocity_1e5_m_per_s": 3.5, "resistivity_times_mean_free_path_1e-16_ohm_m2": 6.78, "lowest_plasma_frequency_eV": 3.49, "highest_plasma_frequency_eV": 5.99, "resistivity_times_mean_free_path_along_best_axis_1e-16_ohm_m2": 5.32, "resistivity_times_mean_free_path_along_worst_axis_1e-16_ohm_m2": 15.0}, "ground_state": {"method": "r²SCAN", "program": "dft", "energy_above_hull_meV_per_atom": 74, "magnetic_order": "none"}, "notes_on_the_results": {"notes": ["The plasma frequency is 5.99 eV in the ab plane and 3.49 along c, with a root mean square of 5.29. On their own k-mesh, these sums have 1.37 states per eV and atom at the Fermi level.", "The resistivity times λ is 5.32 × 10⁻¹⁶ Ω m² in the ab plane and 15.0 along c, with a harmonic mean of 6.78."]}, "run_times": {"this_property": ["r²SCAN single point with band energies (10 atoms, 288 k-points, bands at 63 k-points): 16 s on 4 vCPUs (AMD EPYC).", "r²SCAN single point with band energies, 9 runs (10 atoms, 288 k-points): from 10 s (bands at 144 k-points) to 25 s (bands at 1,094 k-points) on 16 vCPUs (AMD EPYC), summing to 2.6 min.", "BoltzTraP2, band interpolation and Boltzmann transport, 5 runs (10 atoms, 13 bands): from 5 s (63 irreducible k-points) to 42 s (2,189 irreducible k-points) on 4 vCPUs (AMD EPYC), summing to 66 s.", "Together these used 47 vCPU-minutes."]}}